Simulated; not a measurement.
{"formula": "LaInO3", "space_group": "Imma", "property": "elastic stiffness", "method": {"name": "r²SCAN, from the stresses under strains of about 1% with the atoms relaxed, at 0 K", "program": "dft", "known_error": "In our tests of r²SCAN on semiconductors and insulators without moments, the bulk modulus was typically 6% from the measured one (167 crystals), and the shear modulus 4%, mostly too high (57)."}, "notes": ["The constants are the independent ones, in Voigt's notation, with x along a and y in the plane of a and b.", "The first three moduli are a polycrystal's, as Hill's means of Reuss's and Voigt's bounds, and they give the sound speeds and the Debye temperature. The hydrostatic bulk modulus is a single crystal's, in the limit of zero pressure. The minimum conductivity is Cahill's estimate of what vibrations alone would carry in the same solid fully disordered, at high temperature, and isn't the crystal's.", "An elastically stable crystal can still have unstable vibrations.", "The remaining notes are on the crystal's structure and ground state.", "The gap in r²SCAN is typically 20 to 30% too narrow, by our tests."], "structure": {"cell": {"a": 5.817, "b": 8.357, "c": 5.814}, "sites": [["La", "4e", 0, 0.25, 0.4788], ["In", "4a", 0, 0, 0], ["O", "4e", 0, 0.25, 0.8807], ["O", "8g", 0.25, 0.0697, 0.25]], "relaxed_in": "r²SCAN", "starting_structure": "a calculated one from the Alexandria database"}, "values": {"bulk_modulus_GPa": 152, "shear_modulus_GPa": 55.2, "young_modulus_GPa": 148, "poisson_ratio": 0.34, "elastically_stable": true, "elastic_constants_GPa": {"C11": 234, "C12": 91.6, "C13": 120, "C22": 200, "C23": 122, "C33": 301, "C44": 56.3, "C55": 44.9, "C66": 46.6}, "density_g_per_cm3": 7.09, "hydrostatic_bulk_modulus_GPa": 148, "bulk_modulus_bounds_GPa": [148, 156], "shear_modulus_bounds_GPa": [54.1, 56.3], "universal_anisotropy_index": 0.26, "bulk_over_shear_modulus": 2.75, "young_moduli_along_x_y_z_GPa": [173, 141, 205], "linear_compressibilities_along_x_y_z_per_TPa": [2.49, 3.24, 1.02], "longitudinal_sound_speed_km_per_s": 5.64, "transverse_sound_speed_km_per_s": 2.79, "mean_sound_speed_km_per_s": 3.13, "debye_temperature_K": 386, "minimum_lattice_thermal_conductivity_W_per_m_K": 1.1}, "ground_state": {"method": "r²SCAN", "program": "dft", "energy_above_hull_meV_per_atom": 31, "magnetic_order": "none"}, "notes_on_the_results": {"notes": ["The remaining notes are on the crystal's structure and ground state.", "The crystal lies 31 meV per atom above another structure of this formula, a measured one (COD 2013696) in space group Pnma."]}, "run_times": {"this_property": ["r²SCAN relaxation in a fixed cell for the elastic constants, 6 runs (10 atoms, 5×5×5 k-mesh, 4 steps): 9 to 11 s each on 16 vCPUs (AMD EPYC), summing to 62 s.", "r²SCAN relaxation in a fixed cell for the elastic constants (10 atoms, 5×5×5 k-mesh, 1 step): 9 s on 4 vCPUs (AMD EPYC).", "Together these used 17 vCPU-minutes."]}}